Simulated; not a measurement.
{"formula": "In3Ga5O12", "space_group": "Ia-3d", "property": "band gap under pressure", "method": {"name": "r²SCAN, from cells of slightly less and more volume with the shape and atoms relaxed, at 0 K", "program": "dft", "known_error": "In our tests of r²SCAN on nine mostly stiff crystals without moments, the gap's dE/d ln V was on average 1.0 eV from the measured one and its dE/dP 7 meV per GPa, though a soft crystal's error per GPa can be many times that."}, "notes": ["The remaining notes are on the crystal's structure and ground state.", "The gap of an oxide of Zn, Cd, In or tetravalent Sn in r²SCAN is often half the real one."], "structure": {"cell": {"a": 12.109}, "sites": [["In", "24c", 0.125, 0, 0.25], ["Ga", "16a", 0, 0, 0], ["Ga", "24d", 0.375, 0, 0.25], ["O", "96h", 0.0251, 0.0562, 0.6514]], "relaxed_in": "r²SCAN", "starting_structure": "a calculated one from the Alexandria database"}, "values": {"gap_slope_with_pressure_meV_per_GPa": 38.1, "gap_slope_with_log_volume_eV": -6.48, "least_direct_gap_slope_with_log_volume_eV": -6.36, "hydrostatic_bulk_modulus_GPa": 170}, "ground_state": {"method": "r²SCAN", "program": "dft", "energy_above_hull_meV_per_atom": 44, "band_gap_eV": 2.4, "magnetic_order": "none"}, "notes_on_the_results": {"notes": ["With 2% less and more volume (steps of 0.02 in ln V), and the shape and atoms relaxed, the pressure changes by +3.58 and −3.22 GPa, which is a bulk modulus of 170 GPa.", "The r²SCAN gap changes by +132 meV when squeezed and by −127 meV when stretched, so dE/d ln V is −6.48 eV and dE/dP is 38.1 meV per GPa.", "The least direct gap changes by +130 meV when squeezed and by −124 meV when stretched, so its dE/d ln V is −6.36 eV and its dE/dP is 37.4 meV per GPa."]}, "run_times": {"this_property": ["r²SCAN relaxation in a fixed cell, 3 runs (80 atoms, 4×4×4 k-mesh): from 20 s (1 step) to 40 s (4 steps) on 16 vCPUs (AMD EPYC), summing to 1.7 min.", "r²SCAN single point with band energies, 6 runs (80 atoms, 3×3×3 k-mesh, bands at 17 k-points): 22 to 28 s each on 16 vCPUs (AMD EPYC), summing to 2.5 min.", "Together these used 66 vCPU-minutes."]}}